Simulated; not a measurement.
{"formula": "Ba2YBiO6", "space_group": "C2/m", "property": "electric field gradients and quadrupole couplings", "method": {"name": "r²SCAN", "program": "dft", "known_error": "In our tests on 74 crystals, 83 quadrupole couplings of various elements lay typically 10% from the measured ones, and within 25% four times in five, though small ones can be far off."}, "notes": ["The gradients are for atoms at rest. Vzz is the tensor's principal value of largest size. A coupling is the size of eQVzz/h, for the isotope's tabulated quadrupole moment Q (Stone, IAEA, INDC(NDS)-0833, 2021, and for Bi arXiv:2503.19488). A site's number counts its element's sites in the structure's order. The gradients are calculated with harder PAW data than usual, which can change the gradients at elements other than Bi by about a tenth.", "Spin–orbit coupling is left out, which can move the gradients at and beside Bi. In our tests it moved some heavy elements' by next to nothing, and Bi's in Bi₂Se₃ by over half.", "The remaining notes are on the crystal's structure and ground state.", "The gap in r²SCAN is typically 20 to 30% too narrow, by our tests."], "caution": "Some of these results are doubtful; see the notes after them.", "structure": {"cell": {"a": 10.509, "b": 6.069, "c": 6.102, "beta": 125.39}, "sites": [["Ba", "4i", 0.2494, 0, 0.7468], ["Y", "2a", 0, 0, 0], ["Bi", "2d", 0, 0.5, 0.5], ["O", "4i", 0.2578, 0, 0.2054], ["O", "8j", 0.0277, 0.2566, 0.286]], "relaxed_in": "r²SCAN", "starting_structure": "a guess, made by putting other elements into another crystal's structure, and relaxing or resizing it with learned potentials"}, "values": {"sites": {"Ba": {"Vzz_1e21_V_per_m2": -3.77, "asymmetry": 0.57, "isotope": "137Ba", "quadrupole_coupling_size_MHz": 21.5, "highest_NQR_line_MHz": 11.3}, "Y": {"Vzz_1e21_V_per_m2": -0.76, "asymmetry": 0.93}, "Bi": {"Vzz_1e21_V_per_m2": 0.85, "asymmetry": 0.83, "Vzz_axis": "along b", "isotope": "209Bi", "quadrupole_coupling_size_MHz": 8.65, "highest_NQR_line_MHz": 1.36}, "O1": {"Vzz_1e21_V_per_m2": 8.15, "asymmetry": 0.12, "isotope": "17O", "quadrupole_coupling_size_MHz": 5.05, "highest_NQR_line_MHz": 1.51}, "O2": {"Vzz_1e21_V_per_m2": 7.96, "asymmetry": 0.03, "isotope": "17O", "quadrupole_coupling_size_MHz": 4.92, "highest_NQR_line_MHz": 1.48}}}, "ground_state": {"method": "r²SCAN", "program": "dft", "energy_above_hull_meV_per_atom": 0, "magnetic_order": "none"}, "notes_on_the_results": {"notes": ["By Löwdin's projections, Bi's p orbital along the axis of Vzz holds 0.57 electrons, and the two across it 0.57 each on average. These counts move charge from anions to cations, so they compare only between sites with like neighbours, and to about 0.03 electron. In our tests an imbalance of under 0.2 electron followed the gradient poorly.", "Where the asymmetry is near 1, Vzz's sign and axis say little."]}, "run_times": {"this_property": ["r²SCAN single point with electric field gradients (10 atoms, 6×6×6 k-mesh, 800 eV cutoff): 30 s on 4 vCPUs (AMD EPYC).", "r²SCAN single point (10 atoms, 6×6×6 k-mesh): 18 s on 4 vCPUs (AMD EPYC).", "Together these used 3.2 vCPU-minutes."]}}